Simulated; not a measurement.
{"material": "amorphous Si₀.₈Ti₀.₂O₂ on monolayer MoSe₂", "family": "amorphous insulators on monolayer channels", "design": {"channel": "MoSe2", "host": "Si", "guest": "Ti", "share": 0.2, "nitrogen": 0}, "what": "one cell of amorphous Si₀.₈Ti₀.₂O₂", "formula": "Ti8O80Si32", "method": "Quenched from the melt with the learned potential PET-MAD, which also gave the vibrations, and relaxed with its cell in r²SCAN (our DFT code). The gap with vibrations is from one snapshot, so its difference from the gap at rest is noisy. A gap is at Γ. It passes over one filled level for every 20 anions, and up to as many empty ones that are spread over fewer than ten atoms. The optical permittivity is from r²SCAN in VASP.", "check_against_measurements": {"summary": "This method failed its check, against 20 barriers for holes by photoemission on MoS₂ and WS₂ of one or more layers. A change of insulator was 1.31 eV off (root mean square), where 0.5 was allowed and predicting no change gives 1.28. The values were 1.0 eV off, and the worst, one each of TiO₂ and ZnO, 2.5 eV. Three changes of channel on silica were 0.95 eV off, against 0.57. Six conduction edges by internal photoemission were from 0.4 eV too low to 1.4 eV too high. These figures are from before hydrogen was tethered to the anions in the melt. The channel's gap, which the barrier for electrons subtracts, is unchecked, as are the density, the permittivity and the bonds.", "properties": {}}, "caveats": ["By our own rule, a cell is partly crystallised if its cations' strongest Bragg peak is over half a perfect crystal's. Glassy ones have 0.15 to 0.4 of it, and some lie between.", "The hybrid's gaps of these glasses can miss those of real films by about 2 eV either way. Silica's is 9.9 eV against a measured 8.9 (Afanas'ev and Stesmans, 2000)."], "quench_ps": 13.8, "partly_crystallised": false, "density_g_cm3": 2.315, "optical_permittivity_zz": 2.418, "gap_ev": {"r2scan": 4.423, "hse06": 5.768, "dielectric_dependent_pbe0": 8.302, "dielectric_dependent_pbe0_with_vibrations": 8.018}, "cations": {"Si": {"anions_around": 4.031, "median_bond_angstrom": 1.626}, "Ti": {"anions_around": 4.5, "median_bond_angstrom": 1.822}}, "largest_force_left_ev_angstrom": 0.015, "structure_from_learned_potential": {"lattice_angstrom": [[12.14, 0.0, 0.0], [0.0, 12.14, 0.0], [0.0, 0.0, 12.14]], "sites_fractional": [["O", 0.1523, 0.545, 0.0176], ["O", 0.7734, 0.602, 0.3527], ["O", 0.01, 0.5368, 0.8664], ["O", 0.7647, 0.2088, 0.9038], ["Si", 0.3444, 0.4151, 0.4776], ["O", 0.3514, 0.4806, 0.9972], ["Si", 0.3101, 0.8272, 0.9425], ["O", 0.5773, 0.1806, 0.5495], ["Si", 0.3503, 0.4379, 0.8698], ["O", 0.3702, 0.7474, 0.5655], ["O", 0.2172, 0.3804, 0.4528], ["O", 0.877, 0.8342, 0.0751], ["Si", 0.6731, 0.7107, 0.7114], ["O", 0.9087, 0.3202, 0.7926], ["Si", 0.7786, 0.9152, 0.7746], ["O", 0.5746, 0.1977, 0.813], ["Si", 0.8725, 0.2823, 0.9158], ["Si", 0.9494, 0.8659, 0.9624], ["Si", 0.0791, 0.027, 0.6914], ["Si", 0.2039, 0.1485, 0.2118], ["O", 0.2813, 0.815, 0.2137], ["O", 0.9987, 0.7209, 0.5965], ["Ti", 0.6942, 0.234, 0.4768], ["Si", 0.0585, 0.6487, 0.499], ["O", 0.1829, 0.9353, 0.358], ["Si", 0.4446, 0.1833, 0.2644], ["O", 0.1691, 0.1301, 0.9435], ["O", 0.6914, 0.1867, 0.139], ["Si", 0.0889, 0.3953, 0.4887], ["O", 0.8863, 0.2181, 0.2407], ["O", 0.5039, 0.093, 0.1829], ["Si", 0.5806, 0.1379, 0.0797], ["O", 0.8, 0.4539, 0.1947], ["O", 0.6269, 0.0612, 0.9777], ["O", 0.5195, 0.2928, 0.2489], ["O", 0.0847, 0.0013, 0.5606], ["Ti", 0.9163, 0.9085, 0.2259], ["Si", 0.5048, 0.6215, 0.8381], ["O", 0.122, 0.2215, 0.1297], ["O", 0.8517, 0.3901, 0.9922], ["O", 0.3008, 0.6079, 0.1649], ["O", 0.6312, 0.3599, 0.4235], ["Ti", 0.3506, 0.0193, 0.7295], ["Si", 0.9458, 0.6293, 0.9416], ["O", 0.7106, 0.6402, 0.1479], ["O", 0.4387, 0.7195, 0.7753], ["O", 0.0579, 0.9343, 0.7838], ["O", 0.062, 0.5191, 0.5292], ["O", 0.3795, 0.3096, 0.8553], ["O", 0.9327, 0.578, 0.0671], ["O", 0.3195, 0.2102, 0.2228], ["Si", 0.1866, 0.9055, 0.224], ["O", 0.5162, 0.6493, 0.9687], ["O", 0.8149, 0.2479, 0.5676], ["O", 0.795, 0.6781, 0.6686], ["O", 0.5813, 0.7403, 0.6172], ["O", 0.4757, 0.7335, 0.1693], ["O", 0.2846, 0.8941, 0.8277], ["O", 0.9846, 0.1225, 0.7018], ["O", 0.8171, 0.02, 0.1974], ["Ti", 0.761, 0.7345, 0.0476], ["Si", 0.1218, 0.4734, 0.9085], ["O", 0.8224, 0.7746, 0.4834], ["O", 0.2224, 0.025, 0.1737], ["Ti", 0.014, 0.2842, 0.2544], ["O", 0.1214, 0.1594, 0.3208], ["Si", 0.8948, 0.4539, 0.1013], ["O", 0.0001, 0.3933, 0.1553], ["O", 0.1837, 0.6868, 0.4764], ["O", 0.4322, 0.153, 0.3943], ["O", 0.6273, 0.6118, 0.7866], ["O", 0.4331, 0.8513, 0.9886], ["O", 0.0088, 0.7477, 0.9317], ["O", 0.982, 0.6634, 0.3897], ["O", 0.445, 0.507, 0.8088], ["O", 0.6375, 0.8133, 0.0366], ["Si", 0.3586, 0.7089, 0.2306], ["Si", 0.873, 0.7675, 0.606], ["Si", 0.5433, 0.3969, 0.3287], ["Si", 0.8551, 0.705, 0.3755], ["O", 0.4966, 0.2202, 0.0127], ["O", 0.8426, 0.7908, 0.2759], ["O", 0.0613, 0.873, 0.1949], ["Si", 0.4591, 0.783, 0.6578], ["Ti", 0.9344, 0.2542, 0.6601], ["O", 0.4475, 0.9125, 0.6791], ["Si", 0.0928, 0.2238, 0.9931], ["O", 0.0272, 0.9674, 0.9886], ["Si", 0.7754, 0.141, 0.2325], ["O", 0.368, 0.6774, 0.3595], ["O", 0.1101, 0.346, 0.9446], ["O", 0.4216, 0.4321, 0.3701], ["Si", 0.4597, 0.2071, 0.8832], ["Ti", 0.084, 0.0258, 0.4144], ["O", 0.2151, 0.8893, 0.0112], ["Si", 0.673, 0.1222, 0.865], ["O", 0.3977, 0.0937, 0.85], ["O", 0.7208, 0.1499, 0.355], ["O", 0.2265, 0.4698, 0.8237], ["O", 0.3378, 0.5378, 0.5308], ["O", 0.8506, 0.9029, 0.8832], ["O", 0.9623, 0.2042, 0.9782], ["O", 0.4006, 0.3145, 0.5452], ["Si", 0.5146, 0.7618, 0.0435], ["O", 0.5984, 0.4993, 0.2653], ["O", 0.2934, 0.6936, 0.9576], ["O", 0.9592, 0.9797, 0.3589], ["Si", 0.3155, 0.6615, 0.4821], ["O", 0.8545, 0.8863, 0.6661], ["Si", 0.7193, 0.5483, 0.243], ["Si", 0.4449, 0.1875, 0.5256], ["O", 0.6817, 0.8245, 0.7817], ["O", 0.8156, 0.6645, 0.9238], ["O", 0.3796, 0.1086, 0.6079], ["Ti", 0.1535, 0.9823, 0.9015], ["O", 0.2011, 0.0649, 0.7343], ["O", 0.0508, 0.3145, 0.5874], ["O", 0.7232, 0.0369, 0.7755], ["O", 0.0173, 0.3616, 0.3805], ["Si", 0.2774, 0.5859, 0.0366]]}, "structure_after_r2scan": {"lattice_angstrom": [[12.123, 0.518, -0.103], [0.518, 12.482, -0.266], [-0.103, -0.266, 12.173]], "sites_fractional": [["O", 0.1735, 0.5126, 0.042], ["O", 0.7547, 0.6104, 0.3414], ["O", 0.0196, 0.5138, 0.896], ["O", 0.7744, 0.2092, 0.9166], ["Si", 0.3459, 0.4343, 0.4846], ["O", 0.3808, 0.4784, 0.9984], ["Si", 0.2859, 0.8052, 0.9706], ["O", 0.6067, 0.2176, 0.5653], ["Si", 0.3712, 0.4436, 0.8687], ["O", 0.3312, 0.7622, 0.5743], ["O", 0.2247, 0.3899, 0.4639], ["O", 0.854, 0.8477, 0.0577], ["Si", 0.6512, 0.7293, 0.6958], ["O", 0.9111, 0.3136, 0.8017], ["Si", 0.7857, 0.898, 0.7681], ["O", 0.5909, 0.1694, 0.823], ["Si", 0.8786, 0.2795, 0.9231], ["Si", 0.9407, 0.8342, 0.9567], ["Si", 0.0954, 0.0503, 0.6609], ["Si", 0.2148, 0.1282, 0.2192], ["O", 0.2657, 0.7871, 0.206], ["O", 0.9722, 0.7233, 0.5694], ["Ti", 0.7096, 0.2629, 0.4786], ["Si", 0.0414, 0.6539, 0.4729], ["O", 0.1716, 0.9183, 0.3302], ["Si", 0.453, 0.1926, 0.2738], ["O", 0.1703, 0.1023, 0.9428], ["O", 0.6941, 0.2064, 0.1551], ["Si", 0.0935, 0.4041, 0.4917], ["O", 0.8976, 0.2101, 0.2448], ["O", 0.5215, 0.1043, 0.192], ["Si", 0.593, 0.1483, 0.0921], ["O", 0.8003, 0.4454, 0.2059], ["O", 0.6541, 0.0651, 0.0003], ["O", 0.5004, 0.3054, 0.2442], ["O", 0.1009, 0.9909, 0.5405], ["Ti", 0.9029, 0.9061, 0.2164], ["Si", 0.4987, 0.6331, 0.8293], ["O", 0.1368, 0.204, 0.1332], ["O", 0.8548, 0.3864, 0.0022], ["O", 0.3206, 0.5846, 0.1822], ["O", 0.6282, 0.3711, 0.4132], ["Ti", 0.3589, 0.0655, 0.7119], ["Si", 0.9507, 0.6089, 0.9716], ["O", 0.6978, 0.6203, 0.1358], ["O", 0.4193, 0.7303, 0.777], ["O", 0.0717, 0.9764, 0.7604], ["O", 0.0509, 0.5291, 0.5009], ["O", 0.423, 0.3228, 0.8445], ["O", 0.9384, 0.5601, 0.0938], ["O", 0.3214, 0.1919, 0.2474], ["Si", 0.1827, 0.8937, 0.1854], ["O", 0.5165, 0.6521, 0.9609], ["O", 0.8288, 0.2974, 0.5623], ["O", 0.7643, 0.6945, 0.6297], ["O", 0.5462, 0.7644, 0.616], ["O", 0.4734, 0.7191, 0.1764], ["O", 0.243, 0.8572, 0.8559], ["O", 0.9969, 0.1468, 0.6525], ["O", 0.8122, 0.0278, 0.1976], ["Ti", 0.7566, 0.7321, 0.0744], ["Si", 0.1389, 0.4499, 0.9284], ["O", 0.8005, 0.7892, 0.4486], ["O", 0.2433, 0.0089, 0.1767], ["Ti", 0.0235, 0.2695, 0.2612], ["O", 0.1211, 0.1371, 0.3177], ["Si", 0.8976, 0.442, 0.1161], ["O", 0.0057, 0.3748, 0.1647], ["O", 0.1646, 0.6907, 0.458], ["O", 0.4664, 0.1786, 0.405], ["O", 0.6173, 0.6318, 0.7685], ["O", 0.409, 0.836, 0.0073], ["O", 0.0151, 0.7188, 0.9688], ["O", 0.9655, 0.6675, 0.3613], ["O", 0.4416, 0.5225, 0.8017], ["O", 0.6242, 0.8054, 0.0538], ["Si", 0.3591, 0.6962, 0.2384], ["Si", 0.8447, 0.775, 0.5737], ["Si", 0.5337, 0.4067, 0.3221], ["Si", 0.8348, 0.7078, 0.3462], ["O", 0.5044, 0.2207, 0.017], ["O", 0.8223, 0.7752, 0.234], ["O", 0.0445, 0.8925, 0.1741], ["Si", 0.4221, 0.7965, 0.6644], ["Ti", 0.9456, 0.2843, 0.6573], ["O", 0.4015, 0.9243, 0.6903], ["Si", 0.1077, 0.2091, 0.9973], ["O", 0.0055, 0.9408, 0.9605], ["Si", 0.7828, 0.1504, 0.2412], ["O", 0.366, 0.6852, 0.3706], ["O", 0.1365, 0.3226, 0.9507], ["O", 0.4165, 0.449, 0.3757], ["Si", 0.476, 0.2086, 0.8852], ["Ti", 0.0751, 0.0051, 0.3955], ["O", 0.1937, 0.876, 0.0439], ["Si", 0.6976, 0.1132, 0.8869], ["O", 0.3922, 0.1187, 0.8494], ["O", 0.7385, 0.1637, 0.3664], ["O", 0.2376, 0.4563, 0.8394], ["O", 0.3265, 0.5561, 0.5362], ["O", 0.8784, 0.8319, 0.8391], ["O", 0.9764, 0.2041, 0.9819], ["O", 0.417, 0.3428, 0.5536], ["Si", 0.5065, 0.7519, 0.0528], ["O", 0.5874, 0.4981, 0.2562], ["O", 0.2817, 0.6763, 0.9853], ["O", 0.9449, 0.9528, 0.3563], ["Si", 0.2972, 0.6737, 0.483], ["O", 0.8302, 0.8893, 0.6421], ["Si", 0.7066, 0.5421, 0.2368], ["Si", 0.4758, 0.2211, 0.5337], ["O", 0.6733, 0.8361, 0.7725], ["O", 0.8211, 0.6552, 0.9525], ["O", 0.4212, 0.1398, 0.6104], ["Ti", 0.1336, 0.9648, 0.8987], ["O", 0.2139, 0.0982, 0.6875], ["O", 0.0598, 0.353, 0.6052], ["O", 0.7621, 0.0211, 0.8109], ["O", 0.031, 0.3427, 0.3905], ["Si", 0.2901, 0.5664, 0.0543]]}, "run_times": ["r²SCAN and HSE06 on the channel in our DFT code, 2 runs (3 to 12 atoms): 10 to 58 s each on 16 vCPUs (AMD EPYC).", "melt, quench and vibrations of the glass with PET-MAD, 6 runs (120 atoms): 1,881 to 2,859 s each on 4 vCPUs (AMD EPYC).", "r²SCAN relaxation of the glass in our DFT code, 6 runs (120 atoms): 203 to 392 s each on 16 vCPUs (AMD EPYC).", "levels of the glass in our DFT code, once with HSE06 and twice with dielectric-dependent PBE0, 6 runs (120 atoms): 291 to 526 s each on 16 vCPUs (AMD EPYC, Intel Xeon).", "melt and quench of the film with PET-MAD, 16 runs (147 atoms): 1,664 to 4,268 s each on 4 vCPUs (AMD EPYC).", "relaxation of the sheet on the film with PET-MAD and D3, 16 runs (183 atoms): 338 to 1,310 s each on 4 vCPUs (AMD EPYC).", "r²SCAN+rVV10 relaxation of the stack in our DFT code, 16 runs (183 atoms): 90 to 190 s each on 16 vCPUs (AMD EPYC, Intel Xeon)."]}